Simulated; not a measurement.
{"formula": "Co5FeS8", "space_group": "F-43m", "property": "piezoelectric response", "method": {"name": "r²SCAN+U (U = 2.3 eV on Co and 2.5 eV on Fe), from the Berry phases and stresses of strained cells, the Born charges and the vibrations at Γ, at 0 K, with those charges from Berry phases, and with the electronic permittivity in HSE06, in its magnetic order and averaged over that order's domains", "program": "dft", "known_error": "In our tests of r²SCAN on three crystals like wurtzite, d₃₃ was 2 to 20% from the measured one, and a soft crystal's coefficients, or those whose electrons' and atoms' parts largely cancel, can be much further off; none of those tests was on a magnet or was in r²SCAN+U."}, "notes": ["Perturbation theory here doesn't take r²SCAN with spin, so the electronic permittivity, on which k² and g rest in part, is HSE06's. In our tests HSE06's electronic permittivity was 5% below the measured one in MnO, and 7 to 25% below PBEsol+U's in four oxides.", "The coefficients are the independent ones of one structural domain, in Voigt's notation, with x along a and y in the plane of a and b. e is for a held strain, and d for a free crystal. Both change sign in the inverted crystal.", "The remaining notes are on the crystal's structure and ground state.", "r²SCAN's large moments can open a gap in a chalcogenide or pnictide of Fe, Co or Ni that is really a metal, as FeSe is, though a real gap may also be over twice as wide.", "r²SCAN can choose the wrong magnetic order, or give one to a crystal that really has none."], "caution": "The crystal's structure or ground state is in some doubt; see the notes after the results.", "values": {"largest_longitudinal_e_C_per_m2": 0.27, "largest_longitudinal_d_pC_per_N": 2.1, "largest_shear_d_pC_per_N": 3.6, "size_of_hydrostatic_d_pC_per_N": 0.0, "largest_longitudinal_g_mV_m_per_N": 18.6, "largest_thickness_coupling_k2_percent": 0.3, "largest_shear_thickness_coupling_k2_percent": 0.7, "largest_clamped_film_e31f_C_per_m2": 0.23, "largest_harvesting_figure_GPa": 0.48, "e_C_per_m2": {"e14": 0.23}, "d_pC_per_N": {"d14": 3.6}, "elastic_constants_GPa": {"C11": 167, "C12": 78.5, "C44": 64.2}}, "structure": {"cell": {"a": 9.485}, "sites": [["Co", "4a", 0, 0, 0], ["Co", "16e", 0.625, 0.625, 0.625], ["Fe", "4c", 0.25, 0.25, 0.25], ["S", "16e", 0.3877, 0.3877, 0.3877], ["S", "16e", 0.863, 0.863, 0.863]], "relaxed_in": "r²SCAN", "starting_structure": "a calculated one from the Alexandria database"}, "ground_state": {"method": "r²SCAN", "program": "dft", "energy_above_hull_meV_per_atom": 11, "magnetic_order": "ferrimagnetic", "kind_of_order_is_decided_in_this_method": false}, "notes_on_the_results": {"notes": ["In r²SCAN the gap is under 0.3 eV, so the crystal was relaxed again in r²SCAN+U, with a U of 2.3 eV on Co and 2.5 eV on Fe. These results are for that crystal, and the structure that is given is the one from which it began. The new cell is 4.1% larger, and its gap on the k-mesh is 0.89 eV.", "The longitudinal e is largest in size along [111], at +0.27 C/m². Of that, +0.07 comes from the electrons with the atoms held, and +0.20 from the atoms' shifts, to which the vibration at 146 cm⁻¹ (55% Fe, 25% Co and 20% S, by kinetic energy) gives +0.15.", "A plate's most nearly longitudinal thickness vibration has a coupling k² of up to 0.3%, with the plate's normal along [111]. Along it, the static permittivity with the cell held is 12.5, and the stiffness against stretching is 194 GPa. A shear thickness vibration's k² is up to 0.7%, with the normal along [110]. Its motion is along (x, y, z) = (0.00, 0.00, 1.00), with an e of 0.23 C/m² in size and a stiffness at zero field of 64.2 GPa. The static permittivity along that normal is 12.5.", "In a film that its substrate holds in the plane, the transverse coefficient e₃₁,f, which is the charge on its faces for a stretch in the plane, is up to 0.23 C/m² in size, with the film's normal along (x, y, z) = (0.50, 0.50, 0.71). With that normal, e₃₁,f is −0.23 C/m² for a stretch along (x, y, z) = (0.71, −0.71, 0.00), against −0.17 for one across that. Of the −0.23, −0.06 comes from the electrons with the atoms held, and −0.17 from the atoms' shifts, to which the vibration at 146 cm⁻¹ (55% Fe, 25% Co and 20% S, by kinetic energy) gives −0.13. The harvesting figure e₃₁,f²/ε is up to 0.48 GPa, with the normal along (x, y, z) = (0.50, 0.50, 0.71), where the film's relative permittivity is 12.6.", "In size, the largest longitudinal d is 2.1 pC/N, along [111]. The largest voltage coefficient g of a plate with electrodes on its faces, which is d over the free crystal's permittivity, both along its normal, is 18.6 mV m/N, along [111]. The largest shear coefficient of any cut is 3.6 pC/N in size, with the field along [001], and the shear in the plane normal to the field. The crystal isn't polar, so an equal pressure on all sides gives no polarisation.", "For comparison, the crystal was relaxed again and calculated wholly in PBEsol, with a U of 3.32 eV on Co and 3.5 eV on Fe. Against the new cell's, its volume there is 4.6% smaller. Its gap on the k-mesh is then 0.54 eV. That gives a largest longitudinal e of 0.27 C/m² and d of 2.5 pC/N. That relaxation, and any run in PBEsol with phonons or Berry phases, count in this record's times, but not in its values.", "The remaining notes are on the crystal's structure and ground state.", "The magnetic order is undecided, since the states that were compared may fill their orbitals differently.", "A distortion to a lower symmetry strains the crystal by up to 0.3% and shifts atoms by up to 0.01 Å, which is averaged out in the structure that is given."]}, "run_times": {"this_property": ["r²SCAN+U single point, 5 runs (14 atoms, spin-polarised): from 14 s (3×3×3 k-mesh, light settings) to 34 s (6×6×6 k-mesh) on 4 vCPUs (Intel Xeon), summing to 1.8 min.", "r²SCAN+U search for the lowest filling of the orbitals, 2 runs (14 atoms, 16 k-points, spin-polarised, light settings): 18 to 88 s each on 4 vCPUs (Intel Xeon).", "r²SCAN+U relaxation, 2 runs (14 atoms, spin-polarised): 16 s (200 k-points, 2 steps) and 23 s (5×5×5 k-mesh, 6 steps) on 16 vCPUs (Intel Xeon).", "r²SCAN+U single point with band energies, 2 runs (14 atoms, 200 k-points, spin-polarised): 16 s (bands at 32 k-points) and 29 s (bands at 60 k-points) on 16 vCPUs (Intel Xeon).", "r²SCAN+U finite-difference Γ-point phonons with their ground state (14 atoms, 5×5×5 k-mesh, spin-polarised): 8.7 min on 16 vCPUs (Intel Xeon).", "r²SCAN+U single point with Berry-phase polarisation, 4 runs (14 atoms, spin-polarised): from 41 s to 1.7 min (both of those: 5×5×5 k-mesh) on 4 vCPUs (Intel Xeon), summing to 4.8 min.", "r²SCAN+U single point with Berry-phase polarisation, 18 runs (14 atoms, spin-polarised): from 25 s (5×5×5 k-mesh) to 82 s (6×6×6 k-mesh) on 16 vCPUs, summing to 16 min.", "HSE06 single point (14 atoms, 75 k-points, spin-polarised): 4.0 min on 16 vCPUs (Intel Xeon).", "HSE06 DFPT permittivity and Born charges with their ground state (14 atoms, 75 k-points, further k-points of its own for the field's response, spin-polarised): 9.9 min on 32 vCPUs (Intel Xeon).", "PBEsol+U single point, 5 runs (14 atoms, spin-polarised): from 12 s (3×3×3 k-mesh, light settings) to 44 s (6×6×6 k-mesh) on 4 vCPUs (Intel Xeon), summing to 1.9 min.", "PBEsol+U search for the lowest filling of the orbitals, 2 runs (14 atoms, 16 k-points, spin-polarised, light settings): 13 to 62 s each on 4 vCPUs (Intel Xeon).", "PBEsol+U relaxation (14 atoms, 75 k-points, spin-polarised, 7 steps): 53 s on 4 vCPUs (Intel Xeon).", "PBEsol+U relaxation (14 atoms, 192 k-points, spin-polarised, 2 steps): 14 s on 16 vCPUs (Intel Xeon).", "PBEsol+U single point with band energies, 2 runs (14 atoms, 192 k-points, spin-polarised): 21 s (bands at 45 k-points) and 33 s (bands at 59 k-points) on 16 vCPUs.", "PBEsol+U single point with band energies (14 atoms, 192 k-points, bands at 18 k-points, spin-polarised): 51 s on 4 vCPUs (Intel Xeon).", "PBEsol+U DFPT Γ-point phonons, permittivity and Born charges with their ground state (14 atoms, 5×5×5 k-mesh, further k-points of its own for the field's response, spin-polarised): 8.8 min on 16 vCPUs (Intel Xeon).", "PBEsol+U single point with Berry-phase polarisation (14 atoms, 7×7×7 k-mesh, spin-polarised): 53 s on 4 vCPUs (Intel Xeon).", "PBEsol+U single point with Berry-phase polarisation, 4 runs (14 atoms, 7×7×7 k-mesh, spin-polarised): 34 to 53 s each on 16 vCPUs (Intel Xeon), summing to 3.0 min.", "Together these used 18 vCPU-hours."]}}